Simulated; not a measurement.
{"formula": "Fe2AlB2", "space_group": "Cmmm", "property": "dilute substitutional solute", "of": {"solute": "Cu"}, "method": {"name": "r²SCAN supercell, relaxed in a fixed cell and corrected for its strain", "program": "dft", "known_error": "In pure non-magnetic metals, plain r²SCAN missed 22 measured heats of solution by 0.13 eV on average and up to 0.5, 32 changes of volume by 0.6 Å³ and up to 3.8, with transition metals' the worst, and 18 bindings with a vacancy by 0.07 eV and up to 0.2, and all three heats at saturation were 0.3 to 0.7 eV too high; no compound was checked; no magnet was checked in this functional."}, "notes": ["One atom of Cu took the place of one of Al or Fe or B in a ferromagnetic supercell of 100 atoms that repeats every 10.7 Å, and the atoms were relaxed in the fixed cell. Each of three unlike sites was calculated.", "The remaining notes are on the crystal's structure and ground state.", "r²SCAN puts the magnetic metals Cr, Fe and Co too low in energy beside many of their compounds, so one that has been made can seem unstable, most of all where that element is among its competing phases.", "r²SCAN can give a metal moments that are too large, or that the real one lacks, and can choose the wrong order."], "caution": "The crystal's structure or ground state is in some doubt; see the notes after the results.", "values": {"replaces": "Al", "heat_of_solution_from_its_element_eV": 0.62, "chemical_potential_of_the_replaced_atom_for_that_heat_from_its_element_eV": -0.51, "heat_of_solution_at_saturation_eV": 0.73, "change_of_volume_Å3_per_solute_atom": -1.8}, "structure": {"cell": {"a": 2.89, "b": 10.939, "c": 2.864}, "sites": [["Fe", "4i", 0, 0.1472, 0], ["Al", "2c", 0.5, 0, 0.5], ["B", "4j", 0, 0.2943, 0.5]], "relaxed_in": "r²SCAN", "starting_structure": "a measured one from the Crystallography Open Database"}, "ground_state": {"method": "r²SCAN", "program": "dft", "energy_above_hull_meV_per_atom": 5, "magnetic_order": "ferromagnetic"}, "notes_on_the_results": {"notes": ["Its heat of solution on Al is 0.62 eV, counted from fcc Cu (space group Fm-3m). That is for the growth of the host that favours the solute most, with a chemical potential, counted from the element at 0 K, of −0.51 eV for Al, in equilibrium with solid FeB from the Materials Project. The heat would be 1.03 eV on Fe and 2.83 eV on B, in the growth that favours each. So those differences needn't be site preferences. The Cu prefers the site of Al to that of Fe by 0.90 eV where the host is grown poorest in Al, the site of Fe to that of Al by 0.02 eV where it is poorest in Fe, and the site of Al to that of Fe by 0.84 eV where it is poorest in B. At saturation the heat on Al is 0.73 eV, with chemical potentials, counted from the elements at 0 K, of −0.11 eV for Cu and −0.51 eV for Al, in equilibrium with solid FeB from the Materials Project and solid Cu₉Al₄ from the Materials Project. The higher the heat at saturation, the less dissolves.", "With the Cu on Al, relaxing moves the nearest atoms: 2 B by 0.07 Å inwards; 8 Fe by 0.03 Å outwards. The Cu stays on the site, and as nearest neighbours has 2 B at 2.18 Å and 8 Fe at 2.63 Å. By the cell's stress and the host's bulk modulus, each atom of Cu would shrink the crystal by 1.8 Å³, or 20% of a mean atom's volume. The Cu has next to no moment. It changes the crystal's net moment by −1.21 μB.", "On Fe the Cu would change the volume by +0.8 Å³, and has 6 B at 2.20 to 2.26 Å and 4 Al at 2.55 Å. On B it would change the volume by +7.4 Å³, and has 2 B at 1.93 Å, 1 Al at 2.21 Å and 4 Fe at 2.27 Å.", "No site between the atoms was calculated. Each cell was relaxed again after the Cu had been pushed 0.3 Å off its place, so that no symmetry could hold it. That gained no more than 0.02 eV. A lower form may still have been missed. Zero-point motion and the entropy of vibrations are left out.", "The remaining notes are on the crystal's structure and ground state.", "The crystal lies 5 meV per atom above another structure of this formula, one from our own calculations in space group Pbam."]}, "run_times": {"this_property": ["Choice of a supercell: 2 s on 16 vCPUs (AMD EPYC).", "r²SCAN single point (5 atoms, 3,840 k-points, spin-polarised): 40 s on 16 vCPUs (AMD EPYC).", "r²SCAN single point, 11 runs (spin-polarised): from 40 s (5 atoms, 3,840 k-points) to 6.4 min (100 atoms, 192 k-points) on 16 vCPUs, summing to 23 min.", "r²SCAN relaxation in a fixed cell, 9 runs (100 atoms, 16 k-points, spin-polarised): from 53 s (4 steps) to 3.1 min (5 steps) on 16 vCPUs (AMD EPYC), summing to 16 min.", "Together these used 11 vCPU-hours.", "Its runs, timed or not, include those on the perfect crystal, but not any shared ones behind its elements' energies and its competing phases."]}}